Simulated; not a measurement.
{"formula": "K2AcSbTe4", "space_group": "P2/m", "property": "spin–orbit splittings at the band edges", "method": {"name": "r²SCAN with spin–orbit coupling", "program": "dft", "known_error": "In our tests on 11 semiconductors with no atom heavier than tellurium, r²SCAN's split-off energies were typically 5% under the measured ones (in Carrier and Wei, arXiv:cond-mat/0403409), while its gaps are usually too narrow, and its spin splittings have had only one test against measurement (Sakano et al., arXiv:1205.3005)."}, "notes": ["The bands, and so the gap, were made self-consistent with spin–orbit coupling, with no atom moved.", "The crystal has an inversion, which with time reversal keeps every level twofold, so no band's spins are split.", "Coordinates of k are in the reciprocal axes of the conventional cell.", "The remaining notes are on the crystal's structure and ground state.", "The gap in r²SCAN+rVV10 is typically 20 to 30% too narrow, by our tests.", "With spin–orbit coupling a gap in r²SCAN+rVV10 is usually too narrow, so it needn't be nearer the real one than the gap without."], "structure": {"cell": {"a": 8.08, "b": 4.645, "c": 8.559, "beta": 108.24}, "sites": [["K", "1a", 0, 0, 0], ["K", "1e", 0.5, 0.5, 0], ["Ac", "1f", 0, 0.5, 0.5], ["Sb", "1g", 0.5, 0, 0.5], ["Te", "2m", 0.2583, 0, 0.723], ["Te", "2n", 0.2788, 0.5, 0.2868]], "relaxed_in": "r²SCAN+rVV10", "starting_structure": "a calculated one from the Alexandria database"}, "values": {"r²SCAN_gap_without_the_coupling_eV": 1.4, "r²SCAN_gap_with_the_coupling_eV": 1.24, "valence_top_at": "Γ", "conduction_bottom_at": "zone-boundary point k = (0.5, 0, 0)", "valence_spin_splitting_meV": 0, "valence_spin_splitting_coefficient_α_eV_Å": 0, "conduction_spin_splitting_meV": 0, "conduction_spin_splitting_coefficient_α_eV_Å": 0}, "ground_state": {"method": "r²SCAN+rVV10", "program": "dft", "energy_above_hull_meV_per_atom": 29, "magnetic_order": "none"}, "notes_on_the_results": {"notes": ["Without the coupling, the valence edge at the zone-boundary point k = (0, 0.5, 0) has three levels within 648 meV. With it, the second pair of levels there lies 519 meV lower than the first, and the third 894 meV lower. The closest fit to one threefold level has a split-off energy of 465 meV. That doesn't count as a value, since levels so far apart may be unrelated, and fit by chance.", "Without the coupling, the conduction edge isn't a threefold level that lies clear of the other bands, so it gets no split-off energy."]}, "run_times": {"this_property": ["r²SCAN single point, 2 runs (8 atoms): 14 s (32 k-points) and 35 s (140 k-points) on 4 vCPUs (Intel Xeon).", "r²SCAN single point with band energies (8 atoms, 32 k-points, bands at 89 k-points): 14 s on 16 vCPUs (Intel Xeon).", "r²SCAN single point with band energies (8 atoms, 32 k-points, bands at 61 k-points): 35 s on 4 vCPUs (Intel Xeon).", "r²SCAN+SOC single point with band energies (8 atoms, 32 k-points, with a search for the band edges over many further k-points): 6.2 min on 16 vCPUs (Intel Xeon).", "Together these used 1.8 vCPU-hours."]}}